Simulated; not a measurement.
{"formula": "Tl5Te2Cl", "space_group": "I4/mcm", "property": "surface energy and band edges", "of": {"face": "(1 1 0)", "termination": "half a plane of Tl4Te2, with 2 Tl at 1.89 Å beneath it as cut"}, "method": {"name": "r²SCAN+rVV10 on a slab, with HSE06 for the band edges that are marked so", "program": "dft", "known_error": "In our tests on ten faces, ionisation energies were on average 0.4 eV off in HSE06 and 0.8 in r²SCAN, and up to 1.1 and 1.7 too low (MgO), and seven faces' affinities 0.3 and 0.4 eV off on average, and up to 0.9 and 1.2; the surface energy is untested."}, "notes": ["The cut leaves half of one plane on each side, and a face that ends in a whole plane can have very different values.", "The slab is bare and stoichiometric. A learned potential (PET-OMat) chose its cut and starting positions, from which r²SCAN+rVV10 relaxed it, with its middle held. A reconstruction may have been missed.", "The remaining notes are on the crystal's structure and ground state.", "The ground state's two gaps alone don't show whether spin–orbit coupling has inverted the bands."], "caution": "Some of these results are doubtful; see the notes after them.", "structure": {"cell": {"a": 8.999, "c": 12.658}, "sites": [["Tl", "4c", 0, 0, 0], ["Tl", "16l", 0.1487, 0.6487, 0.1564], ["Te", "8h", 0.3448, 0.8448, 0], ["Cl", "4a", 0, 0, 0.25]], "relaxed_in": "r²SCAN+rVV10", "starting_structure": "a calculated one from the Materials Cloud three-dimensional crystals database, as copied in the data set Massive Atomic Diversity", "slab": {"atoms": 48, "thickness_A": 19.1, "surface_cell": {"a": 8.97, "b": 8.97, "gamma": 90.3}}}, "values": {"surface_energy_J_per_m2": 0.36, "ionisation_energy_eV": 4.16, "electron_affinity_eV": 4.04, "ionisation_energy_hse06_eV": 4.13, "electron_affinity_hse06_eV": 3.91, "gap_at_face_eV": 0.12, "tensile_surface_stress_averaged_over_directions_N_per_m": 0.1, "outer_atoms_move_out_from_slab_middle_A": {"Tl": -0.53, "Te": -0.14}}, "ground_state": {"method": "r²SCAN+rVV10", "program": "dft", "energy_above_hull_meV_per_atom": 8, "magnetic_order": "none"}, "notes_on_the_results": {"notes": ["The cut breaks 12.4 Tl–Te (3.38 to 3.40 Å) and 5.0 Tl–Cl (3.63 Å) bonds per nm², besides 12.4 Tl–Tl (3.50 to 3.78 Å) contacts, for the two new faces together.", "The values leave out spin–orbit coupling, which takes the crystal's gap from 0.12 to 0.07 eV, and can move both band edges. If it inverts the bands, the real face may have states that cross the gap.", "The remaining notes are on the crystal's structure and ground state.", "Another structure of this formula, one built by analogy with a form of Tl₅Se₂Cl, in space group P4/ncc, lies 6 meV per atom below the crystal.", "In r²SCAN+rVV10, a gap as narrow as this crystal's is often half the real one, or less."]}, "run_times": {"this_property": ["The learned potential PET-OMat, first guess at the structure, which DFT may not use (16 atoms): 12 s on 4 vCPUs (AMD EPYC).", "The learned potential PET-OMat, screening and relaxations of candidate slabs, 3 runs (at most 128 atoms): from 95 s (1 face) to 9.7 min (12 faces) on 16 vCPUs (AMD EPYC), summing to 13 min.", "r²SCAN+rVV10 relaxation in a fixed cell, 6 runs (cell with vacuum): from 25 s (32 atoms, 9 k-points, 4 steps) to 3.2 min (96 atoms, 6 k-points, 6 steps) on 16 vCPUs (Intel Xeon), summing to 8.5 min.", "r²SCAN+rVV10 single point, 9 runs: from 11 s (32 atoms, 4 k-points, cell with vacuum) to 3.0 min (96 atoms, 8 k-points, cell with vacuum) on 16 vCPUs (Intel Xeon), summing to 7.9 min.", "r²SCAN+rVV10 single point, 3 runs: from 37 s to 58 s (both of those: 16 atoms, 96 k-points) on 4 vCPUs (Intel Xeon), summing to 2.4 min.", "r²SCAN+rVV10 single point with band energies, 3 runs (cell with vacuum): from 43 s (48 atoms, 16 k-points, bands at 11 k-points) to 6.0 min (96 atoms, 8 k-points, bands at 17 k-points) on 16 vCPUs (Intel Xeon), summing to 8.1 min.", "r²SCAN+rVV10 single point with band energies, 2 runs (16 atoms, bands at 1 k-point): 17 s (3×3×3 k-mesh) and 25 s (75 k-points) on 4 vCPUs (Intel Xeon).", "HSE06 single point with band energies, 3 runs (16 atoms, 3×3×3 k-mesh): from 43 s (bands at 2 k-points) to 51 s (bands at 3 k-points) on 16 vCPUs (AMD EPYC), summing to 2.3 min.", "HSE06 single point, 3 runs (4 k-points, cell with vacuum): from 72 s (32 atoms) to 5.7 min (64 atoms) on 16 vCPUs (Intel Xeon), summing to 8.2 min.", "Together these used 13 vCPU-hours.", "These runs were for 3 cuts of its faces together."]}}